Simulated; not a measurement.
{"formula": "Fr2NaAmCl6", "space_group": "Fm-3m", "property": "effective masses", "method": {"name": "r²SCAN+rVV10 without spin–orbit coupling or phonons, as the bare bands' conductivity masses, averaged over each edge's carriers at 300 K", "program": "The DFT code and BoltzTraP2 26.3.1"}, "notes": ["The distance to the next band is the least at one k-point, among the states within 0.1 eV of the edge.", "The masses are averaged over magnetic domains.", "A density-of-states mass is that of one band with both spins which would hold as many carriers.", "Spin–orbit coupling splits a degenerate valence top, and in our tests on nine cubic crystals made the holes' density-of-states mass 1.8 times lighter.", "The moments are held in their order, which a real crystal may have lost at 300 K. Another order, even of nearly the same energy, can halve or double a heavy mass.", "In reality an actinide's 5f bands are much changed by spin–orbit coupling and by correlation, which are left out, so the figures for any edge that is made of them are only a rough guide.", "The remaining notes are on the crystal's structure and ground state.", "Nearly all the compounds of Am and Fr from which the hull is built are copies of like elements' compounds, so a missing competing phase is likelier than usual.", "A partly filled 5f shell has several states in r²SCAN, and a calculation can end in one that is up to 0.1 eV per atom above the lowest, with another gap and another ranking of the magnetic orders. In our tests against measurement, r²SCAN bound trivalent americium too weakly, by about 0.8 eV for each Am atom, and tetravalent by 0.4. So it can make americium divalent where it really isn't.", "The ground state's moments on americium are the spins alone, without the orbital moments that spin–orbit coupling brings. In trivalent americium, the usual kind, the orbital moment cancels the spin, so americium may really have no moment.", "r²SCAN puts the filled 5f levels of americium too high and the empty ones too low, so the real gap may be much wider than r²SCAN's, as it was by 1.5 to 2 eV in our tests of three dioxides.", "With spin–orbit coupling a gap in r²SCAN+rVV10 is usually too narrow, so it needn't be nearer the real one than the gap without.", "r²SCAN+rVV10 can choose the wrong magnetic order, or give one to a crystal that really has none."], "caution": "Some of these results are doubtful; see the notes after them.", "values": {"electron_mass_mₑ": 8.0, "electron_density_of_states_mass_mₑ": 3.8, "effective_density_of_conduction_states_at_300_K_per_cm3": 1.8e+20, "conduction_bottom_at": "L", "distance_to_the_next_conduction_band_of_its_spin_eV": 3.54, "distance_to_the_conduction_bottom_of_the_other_spin_eV": 2.57, "hole_mass_mₑ": 13, "hole_density_of_states_mass_mₑ": 12, "effective_density_of_valence_states_at_300_K_per_cm3": 1.1e+21, "valence_top_at": "Γ", "distance_to_the_next_valence_band_of_its_spin_eV": 0.0, "distance_to_the_valence_top_of_the_other_spin_eV": 1.64}, "structure": {"cell": {"a": 10.816}, "sites": [["Fr", "8c", 0.25, 0.25, 0.25], ["Na", "4a", 0, 0, 0], ["Am", "4b", 0.5, 0.5, 0.5], ["Cl", "24e", 0.2511, 0, 0]], "relaxed_in": "r²SCAN+rVV10", "starting_structure": "a guess, made by putting other elements into another crystal's structure, with its cell estimated from like compounds, by learned potentials and a fit to DFT's volumes"}, "ground_state": {"method": "r²SCAN+rVV10", "program": "dft", "energy_above_hull_meV_per_atom": 0, "magnetic_order": "ferromagnetic", "kind_of_order_is_decided_in_this_method": false}, "notes_on_the_results": {"notes": ["Two bands of one spin meet at the valence top, to within 5 meV.", "The gap of these bands, 0.61 eV, is well under HSE06's, 3.01, so their edges may be other states than the real ones, or have other shapes.", "The remaining notes are on the crystal's structure and ground state.", "The magnetic order is undecided, since the lowest states are too close to rank with confidence. The spins lie 7.6 Å or more apart and hardly couple, so they would be paramagnetic at all but the lowest temperatures.", "A distortion to a lower symmetry strains the crystal by up to 0.8% and shifts atoms by up to 0.02 Å, which is averaged out in the structure that is given."], "on_the_method": {"known_error": "We have no test on magnets or on bands as narrow as its electrons' and holes', whose masses depend strongly on the functional, and whose real carriers often hop as small polarons."}}, "run_times": {"this_property": ["r²SCAN+rVV10 single point with band energies, 5 runs (10 atoms, 5×5×5 k-mesh, spin-polarised): from 37 s (bands at 1 k-point) to 2.1 min (bands at 320 k-points) on 16 vCPUs, summing to 5.2 min.", "BoltzTraP2, band interpolation and Boltzmann transport (10 atoms, 4 bands, 139 irreducible k-points): 5 s on 4 vCPUs (AMD EPYC).", "Together these used 83 vCPU-minutes."]}}